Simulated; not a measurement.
{"formula": "PbS", "space_group": "Pm-3m", "property": "shifts of the vibrations at Γ with pressure", "method": {"name": "harmonic modes at Γ, from force constants by perturbation theory in r²SCAN, in cells with 2% less and more volume, with the shape and atoms relaxed", "program": "The DFT code, with our own scripts for the modes and their slopes", "known_error": "In our only test on a metal, Sb, the slope was nearly twice the measured one, while in 14 insulators without moments, half of 62 measured slopes, all under 10 cm⁻¹ per GPa, were met within 0.4."}, "notes": ["A line whose frequency is imaginary or zero is given no shift.", "A negative frequency is an imaginary one.", "The k-points can move a metal's low modes far: in our tests a denser mesh raised one by half in one metal, and made a large imaginary one real in another.", "The vibrations are calculated without spin–orbit coupling, which can shift them with such heavy atoms."], "caution": "Some of these results are doubtful; see the notes after them.", "values": {"highest_mode_slope_cm-1_per_GPa": null, "highest_mode_gruneisen_parameter": null, "least_gruneisen_parameter_of_modes_from_50_cm-1": null, "modes": [{"frequency_cm-1": -123, "symmetry": "T1u", "allowed_in": "infrared", "gruneisen_parameter": null, "slope_cm-1_per_GPa": null, "kinetic_energy_and_motion": "S 87%"}], "bulk_modulus_GPa": 63}, "measured": ["Measured on PbS (Fm-3m): bulk modulus 62.2 GPa (300 K).", "Measured on PbS (rocksalt (B1), Fm-3m): bulk modulus 62.8 GPa.", "Measured on PbS (galena, Fm-3m): bulk modulus 58.6 GPa (298 K, adiabatic, from single-crystal constants)."], "structure": {"cell": {"a": 3.637}, "sites": [["Pb", "1a", 0, 0, 0], ["S", "1b", 0.5, 0.5, 0.5]], "relaxed_in": "r²SCAN", "starting_structure": "a calculated one from the Materials Project"}, "ground_state": {"method": "r²SCAN", "program": "dft", "energy_above_hull_meV_per_atom": 265, "magnetic_order": "none"}, "notes_on_the_results": {"notes": ["If it's really a metal, free electrons largely hide the infrared lines.", "An imaginary frequency means that in r²SCAN the crystal would distort along that vibration. Moving the atoms along the vibration at 123i cm⁻¹ would lower the space group to P4mm, R3m or Amm2, or further, depending on how its components are combined.", "No shift counts as a value, since the structure is unstable as calculated.", "Its harmonic spectrum, by frozen waves, has a mode of 151i cm⁻¹ at M, so the crystal may distort at 0 K, and all of this is for the undistorted structure.", "The remaining notes are on the crystal's structure and ground state.", "The crystal lies 265 meV per atom above another structure of this formula, a measured one (COD 9013402) in space group Fm-3m.", "Spin–orbit coupling takes the ground state's density of states at the Fermi level from 0.18 to 0.35 per eV per atom."]}, "run_times": {"this_property": ["r²SCAN relaxation in a fixed cell, 3 runs (2 atoms, 4,394 k-points, 1 step): 10 s each on 4 vCPUs (Intel Xeon), summing to 30 s.", "r²SCAN DFPT Γ-point phonons with their ground state, 3 runs (2 atoms, 4,394 k-points): 25 to 31 s each on 16 vCPUs (Intel Xeon), summing to 83 s.", "Together these used 24 vCPU-minutes."]}}